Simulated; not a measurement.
{"formula": "LaCeSiCl2", "space_group": "P3m1", "property": "refractive index and optical absorption", "method": {"name": "r²SCAN+rVV10 by independent particles, moved to HSE06's gap, without excitons, local fields, phonons or spin–orbit coupling", "program": "dft", "known_error": "We have no test on magnets, and in our tests on 54 other crystals with direct gaps over 1.2 eV, it missed the refractive index measured below the gap by 3% on average."}, "notes": ["Spin–orbit coupling, which is left out, splits a partly filled f shell, and may change the gap and this spectrum markedly.", "The onsets share the error of HSE06's gap. We have no test on such magnets, and in our tests on 44 magnetic insulators of 3d metals HSE06 missed the measured gap by 0.7 eV on average.", "The remaining notes are on the crystal's structure and ground state.", "r²SCAN leaves the 4f electron of trivalent Ce at the Fermi level, which can make an insulator a metal. A partly filled 4f shell has several states in r²SCAN, and a calculation can end in one that is up to 0.1 eV per atom above the lowest.", "Beside the open 4f shell of trivalent Ce, Eu or Yb, the gap in r²SCAN+rVV10 usually opens at the 4f levels, and was 4 to 8 times too narrow in our tests on five oxides.", "r²SCAN+rVV10 can choose the wrong magnetic order, or give one to a crystal that really has none."], "caution": "Some of these results are doubtful; see the notes after them.", "structure": {"cell": {"a": 4.387, "c": 8.658}, "sites": [["La", "1a", 0, 0, 0], ["Ce", "1b", "1/3", "2/3", 0.3916], ["Si", "1c", "2/3", "1/3", 0.1975], ["Cl", "1a", 0, 0, 0.5578], ["Cl", "1b", "1/3", "2/3", 0.8264]], "relaxed_in": "r²SCAN+rVV10", "starting_structure": "a calculated one from the Open Quantum Materials Database"}, "values": {"refractive_index_at_long_wavelengths": 3.2, "electronic_permittivity": 10.2, "refractive_index_at_589_nm": 2.73, "refractive_index_at_589_nm_by_polarisation": {"across c": 2.48, "along c": 3.35}, "birefringence_at_long_wavelengths": 0.594, "birefringence_at_589_nm": 0.991, "abbe_number": null, "onset_of_direct_absorption_at_1_per_μm_eV": 0.85, "onset_above_band_gap_eV": 0.19, "onset_of_direct_absorption_at_10_per_μm_eV": 1.22, "direct_absorption_at_589_nm_per_μm": 27, "efficiency_of_an_ideal_solar_cell_0.5_μm_thick_by_direct_absorption_percent": 19.0}, "ground_state": {"method": "r²SCAN+rVV10", "program": "dft", "energy_above_hull_meV_per_atom": 22, "magnetic_order": "antiferromagnetic"}, "notes_on_the_results": {"notes": ["Every transition is moved up by 0.48 eV, which makes the least direct gap 0.66 eV, as in HSE06. That is also its band gap, to within 0.02 eV.", "The transition across r²SCAN+rVV10's least direct gap is weak: its Kane energy 2|p|²/m is 0.02 eV, as a mean over polarisations (0.03 across c and 0.01 along c). That is summed over the 2 transitions within about 0.03 eV of the lowest. The first transition at that point whose mean Kane energy is 1 eV or more lies 0.46 eV higher.", "Some polarisation reaches 1 per μm at 0.77 eV, and at 1.41 eV all of them do, a spread of 0.64 eV. By axis, it is first reached at 0.79 eV across c and 1.41 eV along c.", "Up to 8 eV, the mean ε₂, smoothed by 0.1 eV, has peaks of 10 at 1.5 eV, 8.7 at 2.4 eV, 7.5 at 5.1 eV and 7.1 at 7.3 eV.", "Light of 589 nm lies above the direct gap, so the index there is the real part of a complex one, which we haven't tested and which can change fast with the wavelength. The mean index doesn't rise from 656 nm to 486, where it is 2.93 and 2.03, so it has no Abbe number.", "Sunlight (AM1.5G) offers 61.1 mA/cm² above the band gap of 0.65 eV, of which a film 500 nm thick on a mirror, with no reflection at its front, absorbs 54.5. With only the radiative loss of a perfect absorber with that gap, a film's efficiency would be 19.0%. That is as uncertain as the absorption near the edge.", "The shift exceeds the gap that it corrects, so the strength of the absorption near the edge is uncertain. Where that absorption is strong, the index is uncertain too, even at long wavelengths. In a magnet one shift for all transitions is crude, and those within an ion's own shell, which colour many such crystals, are missing. Local fields would lower the index and the absorption most for light polarised perpendicular to its layers. In our tests on four layered semiconductors, that index less the one within the layers was 0.2 to 0.6 too high, so a large birefringence may be half the real one, and a small one many times too small or of the wrong sign. r²SCAN+rVV10 misplaces the f levels of La and Ce, so the transitions from or to them are unreliable.", "The order of its spins splits polarisations that the given structure makes alike, so the spread of the onsets is unsure, and the birefringence may owe something to that order.", "The remaining notes are on the crystal's structure and ground state.", "The crystal's relaxation moved far from the starting structure."]}, "run_times": {"this_property": ["HSE06 single point with band energies, 3 runs (10 atoms, 45 k-points, spin-polarised): from 6.8 min to 16 min (both of those: bands at 7 k-points) on 16 vCPUs (Intel Xeon), summing to 38 min.", "PBEsol+U single point, 2 runs (10 atoms, 8 k-points, spin-polarised): 12 to 31 s each on 4 vCPUs (Intel Xeon).", "PBEsol+U search for the lowest filling of the orbitals (10 atoms, 8 k-points, spin-polarised, light settings): 53 s on 4 vCPUs (Intel Xeon).", "r²SCAN+rVV10 single point with independent-particle optics, 2 runs (10 atoms, 144 k-points, spin-polarised): 2.9 min (1 k-point for the optics, 62 empty bands) and 23 min (100 empty bands, k·p interpolation between the k-points) on 16 vCPUs (Intel Xeon).", "Together these used 17 vCPU-hours."]}}